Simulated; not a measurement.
{"formula": "Cr2S3", "space_group": "R-3", "property": "a calculation that gave no result", "of": {"calculation": "magnetocrystalline anisotropy", "settings": {"functional": "r2SCAN", "self-consistent": false}}, "method": {"name": "magnetocrystalline anisotropy, for the crystal as relaxed in r²SCAN", "program": "dft"}, "notes": ["The remaining notes are on the crystal's structure and ground state.", "r²SCAN can choose the wrong magnetic order, or give one to a crystal that really has none."], "caution": "The crystal's structure or ground state is in some doubt; see the notes after the results.", "structure": {"cell": {"a": 5.957, "c": 16.807}, "sites": [["Cr", "3a", 0, 0, 0], ["Cr", "3b", 0, 0, 0.5], ["Cr", "6c", 0, 0, 0.1735], ["S", "18f", 0.0058, 0.3247, 0.0867]], "relaxed_in": "r²SCAN", "starting_structure": "a calculated one from the Materials Project"}, "ground_state": {"method": "r²SCAN", "program": "dft", "energy_above_hull_meV_per_atom": 0, "magnetic_order": "ferrimagnetic", "kind_of_order_is_decided_in_this_method": false}, "notes_on_the_results": {"notes": ["The anisotropy is not settled, since the spins' response to spin–orbit coupling comes out unstable. An unstable response may be the method's fault, or the calculated collinear order may be no minimum.", "The remaining notes are on the crystal's structure and ground state.", "The magnetic order is undecided, since the runs disagree on how the lowest states rank. Its opposed Cr moments are equal, as in an antiferromagnet, and it counts as ferrimagnetic only because no symmetry relates their sites.", "Against the structure on which the magnetic orders were first compared, the lowest one's relaxation strains the crystal by up to 1.1% and shifts atoms by up to 0.08 Å.", "Without a U, the gap in r²SCAN of a compound with moments on an open d shell can be several times too narrow."]}, "run_times": {"this_calculation": ["r²SCAN single point with force-theorem magnetic anisotropy, stopped by an error, 3 runs (10 atoms, 98 k-points, spin-polarised): 9 to 22 s each on 16 vCPUs (AMD EPYC), summing to 48 s."]}}